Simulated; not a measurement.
{"formula": "Mn5Pt6Ga", "space_group": "Immm", "property": "magnetocrystalline anisotropy and orbital moments", "method": {"name": "r²SCAN with spin–orbit coupling, in the projected form, by second variation, summed by tetrahedra", "program": "dft", "known_error": "On 20 ferromagnetic metals in our tests, given their measured structures and orders, it had the measured easy direction for 16 and the anisotropy constant within a factor of two for 10, but another order can reverse its sign. r²SCAN has no unique form for spins that can tilt. On 60 random magnets with small cells, in the DFT code but with smearing, older PAW data and coarser k-meshes, the spin–orbit part in its multicollinear form, which we trust less, differed from the projected form's by a median of 21%, and had the other sign for 6. In the projected form, second variation came within 10% of self-consistent runs for 56 of the 58 of those that had both."}, "notes": ["The anisotropy field is 2K/M, the magnetic hardness is √(K/μ₀M²), and the bound on the energy product is for a coercivity as large as that field.", "With so heavy an element, second variation can be a third off a self-consistent result.", "The anisotropy is for 0 K, and includes the dipolar energy. We haven't tested the orbital moments against measurements.", "The remaining notes are on the crystal's structure and ground state.", "A non-collinear magnetic order, of which none was calculated, may be lower.", "r²SCAN can give a metal moments that are too large, or that the real one lacks, and can choose the wrong order.", "r²SCAN's large moments on Mn made several metals' volumes over 5% too large in our tests."], "caution": "The crystal's structure or ground state is in some doubt; see the notes after the results.", "values": {"anisotropy_constant_MJ_per_m3": 0.67, "anisotropy_energy_meV_per_magnetic_atom": 0.15, "easy_axis": "a", "hard_axis": "b", "direction_is_clear_of_the_k_point_error": true, "anisotropy_field_T": 5.9, "magnetic_hardness_parameter": 3.22, "bound_on_the_energy_product_kJ_per_m3": 16, "spin_magnetisation_T": 0.28, "orbital_moments_μB": {"spins along a": {"Mn1": 0.021, "Mn2": 0.022, "Mn3": 0.027, "Pt1": 0.009, "Pt2": 0.01}, "spins along c": {"Mn1": 0.024, "Mn2": 0.021, "Mn3": 0.026, "Pt1": 0.003, "Pt2": 0.012}}}, "structure": {"cell": {"a": 4.036, "b": 7.218, "c": 12.134}, "sites": [["Mn", "2a", 0, 0, 0], ["Mn", "4i", 0, 0, 0.3255], ["Mn", "4j", 0.5, 0, 0.1627], ["Pt", "4h", 0, 0.2395, 0.5], ["Pt", "8l", 0, 0.2553, 0.1654], ["Ga", "2d", 0.5, 0, 0.5]], "relaxed_in": "r²SCAN", "starting_structure": "a calculated one from the Alexandria database"}, "ground_state": {"method": "r²SCAN", "program": "dft", "energy_above_hull_meV_per_atom": 19, "magnetic_order": "ferrimagnetic", "kind_of_order_is_decided_in_this_method": false}, "notes_on_the_results": {"notes": ["In the calculated order, spins are opposed in all of the Mn1–Mn3 pairs at 2.82 Å and in all of the Mn2–Mn3 pairs at 2.82 Å. An element's sites are numbered as they come in the structure. The real crystal's pattern can be another.", "Spin–orbit coupling is added to the collinear state by second variation. In r²SCAN the spin moments within atomic spheres are Mn1 4.02, Mn2 4.01, Mn3 −4.07, Pt1 0.06, Pt2 0.07 μB.", "The easiest direction is a. Spins along c cost 0.147 meV per magnetic atom more, and along b, the hardest, 0.420. The barrier between the first two is K = 0.67 MJ/m³, to within about 0.07 from the k-points and how they are summed.", "In meV per magnetic atom, the energy along c less that along a is made of +0.143 from spin–orbit coupling in second variation with smearing, +0.003 from removing the smearing and +0.001 from the dipolar fields between the atoms (without a sample's shape). Half the change in each element's spin–orbit energy is Mn +0.018, Pt +0.095, Ga −0.001. That splits what two elements cause together equally between them, and would add up to the first part if second order were exact.", "Orbital moments are means over a site's atoms, projected on orthogonalised (Löwdin) atomic orbitals, in second variation, and positive where parallel to the atom's spin.", "The dipolar part is summed over the spin density of the run without spin–orbit coupling. It leaves out each atom's field on itself, taking an atom to be all the points that lie nearest to it.", "In its projected form, r²SCAN sees the spin density only along the direction that is being tested, so a tilt of the spins away from that direction has no exchange field.", "The finest k-mesh has 6,075 points. The directions' energies are summed on it by tetrahedra, which have no smearing but converge more slowly with the k-mesh. The density, the spin and orbital moments and the elements' shares have a Gaussian smearing of 0.1 eV. The PAW data and the cutoff, of 627 eV, are the defaults of the DFT code.", "The remaining notes are on the crystal's structure and ground state.", "The magnetic order is undecided, since the lowest states are too close to rank with confidence."]}, "run_times": {"this_property": ["r²SCAN single point (12 atoms, 225 k-points, spin-polarised): 27 s on 8 vCPUs (Intel Xeon).", "NumPy and SciPy, dipolar sum over the spin density: 6 s on 8 vCPUs (Intel Xeon).", "r²SCAN single point with force-theorem magnetic anisotropy, continued from the converged state, 2 runs (12 atoms, 225 k-points, spin-polarised): 4.7 min (1,800-point k-mesh for the non-self-consistent bands) and 10 min (6,075-point k-mesh for the non-self-consistent bands) on 8 vCPUs (Intel Xeon).", "Together these used 2.1 vCPU-hours."]}}